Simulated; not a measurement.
{"formula": "Sr2InGa", "space_group": "P2_1/m", "property": "plasma frequency and Fermi velocity", "method": {"name": "r²SCAN", "program": "The DFT code and BoltzTraP2 26.3.1", "known_error": "In our tests on 28 metals, its plasma frequencies missed the measured ones by 13% in the median and were mostly too high, most of all in the magnets Fe and FeSn, at 1.7 and 2.6 times the measured."}, "notes": ["BoltzTraP2 interpolated the bands from 588 irreducible k-points. The sums over the Fermi surface are at 300 K, without spin–orbit coupling. The plasma frequency is Drude's, unscreened. All electrons are taken to have one mean free path λ, which isn't calculated. Correlations that make electrons heavier are left out.", "These are the figures of the magnetic order that is given, and can change much with that order."], "caution": "Some of these results are doubtful; see the notes after them.", "values": {"plasma_frequency_eV": 0.76, "rms_fermi_velocity_1e5_m_per_s": 2.42, "resistivity_times_mean_free_path_1e-16_ohm_m2": 225, "lowest_plasma_frequency_eV": 0.44, "highest_plasma_frequency_eV": 0.91, "resistivity_times_mean_free_path_along_best_axis_1e-16_ohm_m2": 174, "resistivity_times_mean_free_path_along_worst_axis_1e-16_ohm_m2": 472, "spin_polarisation_of_current_percent": 10}, "structure": {"cell": {"a": 6.686, "b": 4.707, "c": 9.014, "beta": 109.81}, "sites": [["Sr", "2e", 0.2107, 0.25, 0.4336], ["Sr", "2e", 0.2158, 0.25, 0.9231], ["In", "2e", 0.6363, 0.25, 0.7824], ["Ga", "2e", 0.6341, 0.25, 0.2859]], "relaxed_in": "r²SCAN", "starting_structure": "a calculated one from the Alexandria database"}, "ground_state": {"method": "r²SCAN", "program": "dft", "energy_above_hull_meV_per_atom": 22, "magnetic_order": "ferrimagnetic"}, "notes_on_the_results": {"notes": ["The plasma frequency is 0.91 eV at 10° from the normal to the ab plane, 0.86 at 10° from a and 0.44 along b, with a root mean square of 0.76.", "The resistivity times λ is 174 × 10⁻¹⁶ Ω m² at 11° from [101], 182 at 7° from [10−1] and 472 along b, with a harmonic mean of 225.", "The mean plasma frequency is 0.51 eV for the spin of the positive moments and 0.57 eV for the spin of the negative moments, which add in squares. In these sums the two spins have 0.06 and 0.07 states per eV and atom, with root-mean-square velocities of 2.45 and 2.39 × 10⁵ m/s. With one relaxation time, the current's spin polarisation is 10%, in favour of the spin of the negative moments.", "In this method it has few carriers, whose number rests on a slight overlap of the bands, so these figures are only rough.", "The remaining notes are on the crystal's structure and ground state.", "DFT often gives a metal weak moments that the real one lacks, so this one's may not be real."]}, "run_times": {"this_property": ["r²SCAN single point with band energies, 5 runs (8 atoms, 336 k-points, spin-polarised): from 26 s (bands at 220 k-points) to 56 s (bands at 588 k-points) on 16 vCPUs (AMD EPYC), summing to 3.0 min.", "BoltzTraP2, band interpolation and Boltzmann transport, 3 runs (8 atoms): from 3 s (10 bands, 84 irreducible k-points) to 5 s (13 bands, 588 irreducible k-points) on 4 vCPUs (AMD EPYC), summing to 12 s.", "Together these used 49 vCPU-minutes."]}}